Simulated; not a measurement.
{"formula": "SnO2", "space_group": "P4_2/mnm", "property": "the elastic constants, and the bulk, shear and Young's moduli, in a hybrid", "method": {"name": "small strains in a hybrid, starting from the crystal as relaxed in r²SCAN0", "program": "dft", "run_in": "r²SCAN0", "as_run": ["The DFT code strained the relaxed crystal in r²SCAN0. Its stresses are corrected for a coarse k-mesh by runs of r²SCAN."], "in_general": "The crystal is strained slightly along each independent direction, in the hybrid that relaxed it and its own magnetic order. Each cell's atoms are relaxed on a coarse k-mesh, and r²SCAN's change of stress on a fine one corrects for that, except in a magnetic or correlated insulator, or where a strain nearly closes r²SCAN's gap. The moduli are Hill's means at 0 K. The DFT code relaxes the crystal and each strained cell's atoms, and gives the stresses. Our own scripts combine them and fit the constants."}, "notes": ["The DFT code strained the relaxed crystal in r²SCAN0. Its stresses are corrected for a coarse k-mesh by runs of r²SCAN."], "values": {"bulk_modulus_in_GPa": 233, "shear_modulus_in_GPa": 109, "Young's_modulus_in_GPa": 283}, "structure": {"cell": {"a": 4.72, "c": 3.172}, "sites": [["Sn", "2a", 0, 0, 0], ["O", "4f", 0.3058, 0.3058, 0]], "relaxed_in": "r²SCAN0", "starting_structure": "a measured one from the Crystallography Open Database"}, "notes_on_the_results": {"notes": ["Elastic constants in GPa (atoms relaxed under strains of about 1%, x along a and y in the plane of a and b): C₁₁ = 286, C₁₂ = 196, C₁₃ = 170, C₃₃ = 490, C₄₄ = 110, C₆₆ = 223.", "A polycrystal, by Hill's mean: bulk modulus 233 GPa, shear modulus 109 GPa, Young's modulus 283 GPa, Poisson's ratio 0.30.", "Held at the hybrid's lattice and not its own, and with its atoms relaxed, r²SCAN gives a bulk modulus of 235 GPa and a shear modulus of 98.9 GPa."]}, "run_times": {"this_calculation": ["r²SCAN relaxation in a fixed cell for the elastic constants, 5 runs (6 atoms, 250 k-points): from 16 s (3 steps) to 32 s (4 steps) on 4 vCPUs, summing to 1.7 min.", "r²SCAN0 relaxation in a fixed cell for the elastic constants, 4 runs (6 atoms, 64 k-points): from 22 s (4 steps) to 87 s (5 steps) on 16 vCPUs (AMD EPYC), summing to 4.0 min.", "r²SCAN single point for the elastic constants, 8 runs (6 atoms): from 2 s (64 k-points) to 6 s (250 k-points) on 4 vCPUs, summing to 33 s.", "Together these used 73 vCPU-minutes."]}}